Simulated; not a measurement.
{"formula": "Na2PbHfCl8", "space_group": "P2/m", "property": "Bader charges", "method": {"name": "r²SCAN+rVV10, with Bader's analysis of the density", "program": "our DFT code", "known_error": "In our tests on over 100 crystals, our DFT code's and VASP's mean charges of an element differed by 0.01 e in the median, and by about 0.3 e at most, in perchlorates, where our DFT code's match a calculation with all the electrons."}, "notes": ["Sites are numbered by element in the order of the structure's list, and are given only where an element's atoms differ by 0.05 e or more.", "A Bader charge is not an oxidation state: in a salt it's usually smaller, and in an alloy it also counts how the atoms share the space.", "Our own script averages the atoms' charges, and gives any maximum of the density on a bond between two like atoms of a non-metal or metalloid to those atoms.", "The values leave out spin–orbit coupling.", "The remaining notes are on the crystal's structure and ground state.", "The gap of a halide in r²SCAN+rVV10 is typically 25 to 35% too narrow, by our tests.", "With spin–orbit coupling a gap in r²SCAN+rVV10 is usually too narrow, so it needn't be nearer the real one than the gap without."], "structure": {"cell": {"a": 6.1, "b": 8.304, "c": 6.422, "beta": 91.24}, "sites": [["Na", "2i", 0, 0.249, 0], ["Pb", "1g", 0.5, 0, 0.5], ["Hf", "1h", 0.5, 0.5, 0.5], ["Cl", "2m", 0.2316, 0, 0.1511], ["Cl", "2n", 0.2632, 0.5, 0.1867], ["Cl", "4o", 0.2691, 0.2892, 0.6514]], "relaxed_in": "r²SCAN+rVV10", "starting_structure": "a calculated one from the Alexandria database"}, "values": {"mean_charges_e": {"Na": 0.89, "Pb": 1.37, "Hf": 2.51, "Cl": -0.71}, "charges_of_unlike_sites_e": {"Cl1": -0.76, "Cl2": -0.71, "Cl3": -0.68}, "mean_basin_volumes_Å3": {"Na": 9.3, "Pb": 24.8, "Hf": 11.5, "Cl": 33.4}}, "ground_state": {"method": "r²SCAN+rVV10", "program": "our DFT code", "energy_above_hull_meV_per_atom": 62, "magnetic_order": "none"}, "run_times": {"this_property": ["Our DFT code, r²SCAN+rVV10 single point with Bader charges (12 atoms, 108 k-points): 10 s on 16 vCPUs (Intel Xeon)."]}}